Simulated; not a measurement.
{"formula": "La2Ir2Si", "space_group": "C2/c", "property": "plasma frequency and Fermi velocity", "method": {"name": "r²SCAN", "program": "The DFT code and BoltzTraP2 26.3.1", "known_error": "In our tests on 28 metals, its plasma frequencies missed the measured ones by 13% in the median and were mostly too high, most of all in the magnets Fe and FeSn, at 1.7 and 2.6 times the measured."}, "notes": ["BoltzTraP2 interpolated the bands from 690 irreducible k-points. The sums over the Fermi surface are at 300 K, without spin–orbit coupling. The plasma frequency is Drude's, unscreened. All electrons are taken to have one mean free path λ, which isn't calculated. Correlations that make electrons heavier are left out."], "structure": {"cell": {"a": 9.921, "b": 5.814, "c": 7.757, "beta": 103.7}, "sites": [["La", "8f", 0.1515, 0.1359, 0.1487], ["Ir", "8f", 0.1245, 0.3642, 0.5092], ["Si", "4e", 0, 0.598, 0.25]], "relaxed_in": "r²SCAN", "starting_structure": "a calculated one from the Alexandria database"}, "values": {"plasma_frequency_eV": 2.54, "rms_fermi_velocity_1e5_m_per_s": 3.0, "resistivity_times_mean_free_path_1e-16_ohm_m2": 24.2, "lowest_plasma_frequency_eV": 2.2, "highest_plasma_frequency_eV": 2.96, "resistivity_times_mean_free_path_along_best_axis_1e-16_ohm_m2": 18.4, "resistivity_times_mean_free_path_along_worst_axis_1e-16_ohm_m2": 31.2}, "ground_state": {"method": "r²SCAN", "program": "dft", "energy_above_hull_meV_per_atom": 56, "magnetic_order": "none"}, "notes_on_the_results": {"notes": ["The plasma frequency is 2.96 eV at 10° from c, 2.40 along b and 2.20 at 10° from the normal to the bc plane, with a root mean square of 2.54. On their own k-mesh, these sums have 0.60 states per eV and atom at the Fermi level.", "The resistivity times λ is 18.4 × 10⁻¹⁶ Ω m² at 11° from c, 26.8 along b and 31.2 at 11° from the normal to the bc plane, with a harmonic mean of 24.2."]}, "run_times": {"this_property": ["r²SCAN single point with band energies, 5 runs (10 atoms, 200 k-points): from 16 s (bands at 277 k-points) to 57 s (bands at 320 k-points) on 16 vCPUs, summing to 2.6 min.", "BoltzTraP2, band interpolation and Boltzmann transport, 3 runs (10 atoms, 5 bands): from 3 s (93 irreducible k-points) to 4 s (690 irreducible k-points) on 4 vCPUs (AMD EPYC), summing to 10 s.", "Together these used 42 vCPU-minutes."]}}